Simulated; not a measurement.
{"formula": "Na3In2(PO4)3", "space_group": "C2/c", "property": "dielectric response", "method": {"name": "r²SCAN perturbation theory, at 0 K", "program": "dft", "known_error": "In our tests against measurements, in r²SCAN, electronic permittivities of main-group and closed-shell compounds were typically 4% too high (65 crystals), and static ones under 20 were 4% off (85, mostly measured at room temperature)."}, "notes": ["The indices and the reflectance, at normal incidence, hold well below the gap and above the vibrations, and the polarisability is by Clausius and Mossotti's relation. A single permittivity is a mean over directions, and the single index and the reflectance follow from the mean electronic permittivity. The principal indices are listed lowest first, and the birefringence is their spread.", "Tensors have x along a and y in the plane of a and b, and a Born tensor is that of the atom at its site's listed position, with a row for each direction of the field. An element's sites are numbered in the structure's order.", "The listed frequencies are harmonic, at Γ and transverse, with each degenerate set given once. Stability away from Γ wasn't calculated.", "The remaining notes are on the crystal's structure and ground state.", "The gap in r²SCAN is typically 20 to 30% too narrow, by our tests."], "caution": "The crystal's structure or ground state is in some doubt; see the notes after the results.", "structure": {"cell": {"a": 12.454, "b": 12.787, "c": 6.605, "beta": 114.15}, "sites": [["Na", "4a", 0, 0, 0], ["Na", "4e", 0, 0.2241, 0.25], ["Na", "4e", 0, 0.5171, 0.25], ["In", "8f", 0.2276, 0.3439, 0.1561], ["P", "4e", 0, 0.7738, 0.25], ["P", "8f", 0.2388, 0.3982, 0.634], ["O", "8f", 0.051, 0.2971, 0.9561], ["O", "8f", 0.0889, 0.1518, 0.7162], ["O", "8f", 0.1365, 0.0764, 0.3316], ["O", "8f", 0.1648, 0.4983, 0.6224], ["O", "8f", 0.1708, 0.3368, 0.4171], ["O", "8f", 0.2377, 0.3291, 0.8288]], "relaxed_in": "r²SCAN", "starting_structure": "a calculated one from the Materials Project"}, "values": {"static_permittivity": 9.74, "electronic_permittivity": 2.75, "ionic_permittivity": 6.99, "refractive_index": 1.66, "principal_refractive_indices": [1.645, 1.663, 1.668], "birefringence": 0.023, "reflectance_below_the_gap": 0.061, "electronic_polarisability_Å3_per_formula_unit": 21.1, "static_permittivity_tensor": [[9.0, 0, -1.5], [0, 10.6, 0], [-1.5, 0, 9.65]], "electronic_permittivity_tensor": [[2.73, 0, -0.03], [0, 2.77, 0], [-0.03, 0, 2.76]], "born_charges_e": [{"site": "Na1", "mean": 1.15, "tensor": [[1.17, 0.01, 0.04], [-0.02, 1.19, -0.05], [0.05, -0.05, 1.1]]}, {"site": "Na2", "mean": 1.14, "tensor": [[1.24, 0, 0.01], [0, 0.99, 0], [0.02, 0, 1.18]]}, {"site": "Na3", "mean": 1.16, "tensor": [[1.3, 0, 0.13], [0, 1.12, 0], [0.08, 0, 1.06]]}, {"site": "In", "mean": 3.4, "tensor": [[3.24, 0.11, -0.06], [-0.31, 3.45, 0.05], [-0.13, 0.04, 3.51]]}, {"site": "P1", "mean": 3.52, "tensor": [[3.92, 0, 0.46], [0, 3.27, 0], [0.23, 0, 3.38]]}, {"site": "P2", "mean": 3.4, "tensor": [[2.8, 0.11, -0.54], [-0.21, 3.76, -0.34], [-0.18, -0.06, 3.65]]}, {"site": "O1", "mean": -1.72, "tensor": [[-1.52, -0.32, -0.57], [-0.15, -1.51, -0.58], [-0.34, -0.65, -2.13]]}, {"site": "O2", "mean": -1.73, "tensor": [[-2.51, 0.74, -0.06], [0.53, -1.51, -0.1], [-0.23, 0.02, -1.18]]}, {"site": "O3", "mean": -1.48, "tensor": [[-1.88, -0.18, -0.06], [-0.14, -1.31, -0.01], [-0.06, -0.02, -1.26]]}, {"site": "O4", "mean": -1.74, "tensor": [[-1.37, 0.34, 0.04], [0.48, -2.65, 0.06], [0.03, -0.03, -1.2]]}, {"site": "O5", "mean": -1.72, "tensor": [[-1.22, -0.01, 0.34], [-0.01, -1.49, -0.46], [0.18, -0.54, -2.45]]}, {"site": "O6", "mean": -1.89, "tensor": [[-1.36, -0.34, 0.59], [-0.21, -2.01, 0.72], [0.55, 0.67, -2.29]]}], "infrared_active_frequencies_cm-1": [62, 85, 96, 97, 106, 113, 114, 116, 125, 135, 151, 159, 165, 172, 181, 183, 190, 196, 200, 201, 205, 209, 217, 232, 236, 239, 260, 269, 280, 282, 343, 353, 393, 399, 407, 428, 467, 477, 496, 538, 555, 569, 573, 581, 597, 600, 613, 619, 929, 933, 947, 955, 981, 986, 997, 1012, 1060, 1080, 1131, 1137], "permittivity_that_each_adds": [0.87, 0.84, 0.08, 0.18, 0.55, 0.16, 0.02, 0.11, 0.21, 0.1, 0.05, 0.1, 0.04, 0.19, 0.07, 0.39, 0.46, 0.18, 0.13, 0.11, 0.05, 0.35, 0.14, 0.04, 0.13, 0.0, 0.01, 0.09, 0.14, 0.09, 0.13, 0.03, 0.04, 0.03, 0.0, 0.01, 0.01, 0.01, 0.02, 0.05, 0.03, 0.01, 0.04, 0.02, 0.04, 0.02, 0.01, 0.0, 0.03, 0.08, 0.02, 0.11, 0.02, 0.12, 0.05, 0.12, 0.02, 0.0, 0.04, 0.0], "other_optical_frequencies_cm-1": [70, 85, 86, 95, 103, 109, 137, 138, 141, 150, 156, 158, 159, 170, 179, 191, 191, 194, 204, 207, 217, 225, 232, 265, 277, 296, 305, 352, 354, 371, 403, 418, 431, 459, 467, 480, 543, 552, 568, 586, 587, 591, 595, 616, 636, 940, 947, 948, 972, 981, 993, 1000, 1038, 1045, 1094, 1124, 1166], "highest_polar_longitudinal_frequency_cm-1": 1174}, "ground_state": {"method": "r²SCAN", "program": "dft", "energy_above_hull_meV_per_atom": 0, "magnetic_order": "none"}, "notes_on_the_results": {"notes": ["Of the 6.99 that the ions add to the mean permittivity, 0.87 comes from the vibration at 62 cm⁻¹ (kinetic energy 86% Na) and 0.84 from that at 85 cm⁻¹ (73% Na, 13% In and 12% O). The polar vibrations' mean frequency, weighted by what each adds and taken over inverse squares, is 114 cm⁻¹.", "The lowest optical vibration's kinetic energy is 86% Na, and the highest one's 57% O and 43% P.", "The structure's symmetry forbids piezoelectricity.", "The remaining notes are on the crystal's structure and ground state.", "Learned potentials relaxed some other structures of this formula and put them higher, and DFT didn't calculate them, so one may still be lower."]}, "run_times": {"this_property": ["r²SCAN DFPT Γ-point phonons, permittivity and Born charges with their ground state (40 atoms, 24 k-points, further k-points of its own for the field's response): 2.7 min on 16 vCPUs (Intel Xeon)."]}}